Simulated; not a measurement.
{"formula": "Ba3TeSe2", "space_group": "P-3m1", "property": "refractive index and optical absorption", "method": {"name": "r²SCAN+rVV10 by independent particles, moved to HSE06's gap, without excitons, local fields, phonons or spin–orbit coupling", "program": "dft", "known_error": "In our tests on 54 crystals with direct gaps over 1.2 eV, it missed the refractive index measured below the gap by 3% on average, while Abbe numbers were about a quarter too high, and absorption near the edge was often only half the measured."}, "notes": ["If p, d or f levels of Te form a band edge, spin–orbit coupling mixes them, which can shrink the spread between polarisations.", "The onsets share the error of HSE06's gap. In our tests on 150 semiconductors to which it gave 1 to 4 eV, HSE06 missed the measured gap by 0.3 eV on average, and was up to about 1 eV too narrow in ionic ones.", "The remaining notes are on the crystal's structure and ground state.", "The gap in r²SCAN+rVV10 is typically 20 to 30% too narrow, by our tests.", "With spin–orbit coupling a gap in r²SCAN+rVV10 is usually too narrow, so it needn't be nearer the real one than the gap without."], "caution": "Some of these results are doubtful; see the notes after them.", "values": {"refractive_index_at_long_wavelengths": 2.25, "electronic_permittivity": 5.05, "refractive_index_at_589_nm": 2.41, "birefringence_at_long_wavelengths": 0.005, "birefringence_at_589_nm": 0.001, "abbe_number": null, "onset_of_direct_absorption_at_1_per_μm_eV": 2.75, "onset_above_band_gap_eV": 0.35, "onset_of_direct_absorption_at_10_per_μm_eV": 3.06, "direct_absorption_at_589_nm_per_μm": 0, "efficiency_of_an_ideal_solar_cell_0.5_μm_thick_by_direct_absorption_percent": 6.6}, "structure": {"cell": {"a": 4.763, "c": 11.7}, "sites": [["Ba", "1a", 0, 0, 0], ["Ba", "2d", "1/3", "2/3", 0.3199], ["Te", "1b", 0, 0, 0.5], ["Se", "2d", "1/3", "2/3", 0.8399]], "relaxed_in": "r²SCAN+rVV10", "starting_structure": "a calculated one from the Open Quantum Materials Database"}, "ground_state": {"method": "r²SCAN+rVV10", "program": "dft", "energy_above_hull_meV_per_atom": 11, "magnetic_order": "none"}, "notes_on_the_results": {"notes": ["Every transition is moved up by 0.47 eV, which makes the least direct gap 2.74 eV, as in HSE06. The band gap in HSE06 is 2.41 eV, and without phonons nothing is absorbed between the two.", "The transition across r²SCAN+rVV10's least direct gap, at M, is allowed: its Kane energy 2|p|²/m is 1.20 eV, as a mean over polarisations (1.8 across c and 0.00 along c). Another strong transition lies only 0.14 eV higher, and isn't counted.", "Some polarisation reaches 1 per μm at 2.74 eV, and at 2.88 eV all of them do, a spread of 0.14 eV. By axis, it is first reached at 2.74 eV across c and 2.88 eV along c.", "Up to 10 eV, the mean ε₂, smoothed, has a peak of 7.6 at 6.3 eV.", "The mean index rises by 0.1768 from 656 to 486 nm, for an Abbe number of 8.0, which doesn't count, since the crystal absorbs at or near those wavelengths.", "Sunlight (AM1.5G) offers 7.4 mA/cm² above the band gap of 2.41 eV, of which a film 500 nm thick on a mirror, with no reflection at its front, absorbs 3.5 by direct transitions. With only the radiative loss of a perfect absorber with that gap, a film's efficiency would be 6.6%. With so indirect a gap a real film also absorbs with a phonon's help, as silicon does, and could be far more efficient.", "Spin–orbit coupling, which is left out, narrows the least direct gap by 0.17 eV, and may move the onsets by as much."]}, "run_times": {"this_property": ["HSE06 single point with band energies (6 atoms, 50 k-points, bands at 2 k-points): 15 s on 16 vCPUs (AMD EPYC).", "r²SCAN+rVV10 single point with independent-particle optics, 2 runs (6 atoms, 72 k-points): 14 s (1 k-point for the optics, 29 empty bands) and 3.5 min (55 empty bands) on 4 vCPUs (AMD EPYC).", "Together these used 19 vCPU-minutes."]}}